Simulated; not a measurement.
{"formula": "ZnO", "space_group": "P6_3mc", "property": "the elastic constants, and the bulk, shear and Young's moduli", "method": {"name": "small strains, starting from the crystal as relaxed in r²SCAN", "program": "VASP 6.6.1", "run_in": "r²SCAN", "as_run": ["VASP strained the relaxed crystal, in r²SCAN."], "in_general": "The cell is strained slightly along each independent direction, its atoms are relaxed, and the elastic constants are read from the stresses, in the ground state's own method and magnetic order. The moduli are Hill's means for a dense polycrystal at 0 K. They say how a perfect crystal gives at first, and nothing of when it yields or breaks. Our DFT code, VASP or ABINIT gives the forces and stresses, and our own scripts fit the constants to them. Outside our DFT code they also relax the atoms, and they correct VASP's stress for its cutoff."}, "notes": ["VASP strained the relaxed crystal, in r²SCAN."], "structure": {"cell": {"a": 3.24, "c": 5.215}, "sites": [["Zn", "2b", "1/3", "2/3", 0], ["O", "2b", "1/3", "2/3", 0.38]], "relaxed_in": "r²SCAN", "starting_structure": "a measured one from the Crystallography Open Database"}, "values": {"bulk_modulus_in_GPa": 150, "shear_modulus_in_GPa": 43, "Young's_modulus_in_GPa": 118}, "notes_on_the_results": {"notes": ["Elastic constants in GPa (atoms relaxed under strains of about 1%, x along a and y in the plane of a and b): C₁₁ = 211, C₁₂ = 128, C₁₃ = 112, C₃₃ = 221, C₄₄ = 38.9.", "A polycrystal, by Hill's mean: bulk modulus 150 GPa, shear modulus 43.0 GPa, Young's modulus 118 GPa, Poisson's ratio 0.37."]}, "run_times": {"this_calculation": ["The learned potential PET-OMat, finite-difference Hessian to precondition DFT's relaxation, 4 runs (4 atoms): 8 to 10 s each on 4 vCPUs (AMD EPYC), summing to 36 s.", "VASP, r²SCAN relaxation in a fixed cell for the elastic constants, 2 runs (4 atoms, 486 k-points): 52 s (2 steps) and 69 s (3 steps) on 4 vCPUs (AMD EPYC).", "VASP, r²SCAN relaxation in a fixed cell for the elastic constants, 2 runs (4 atoms, 486 k-points, 3 steps): 73 to 92 s each on 16 vCPUs (AMD EPYC).", "Together these used 54 vCPU-minutes."]}}